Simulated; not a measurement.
{"formula": "TiFePdGa", "space_group": "F-43m", "property": "plasma frequency and Fermi velocity", "method": {"name": "r²SCAN", "program": "The DFT code and BoltzTraP2 26.3.1", "known_error": "In our tests on 28 metals, its plasma frequencies missed the measured ones by 13% in the median and were mostly too high, most of all in the magnets Fe and FeSn, at 1.7 and 2.6 times the measured."}, "notes": ["BoltzTraP2 interpolated the bands from 432 irreducible k-points. The sums over the Fermi surface are at 300 K, without spin–orbit coupling, averaged over magnetic domains. The plasma frequency is Drude's, unscreened. All electrons are taken to have one mean free path λ, which isn't calculated. Correlations that make electrons heavier are left out.", "These are the figures of the magnetic order that is given, and can change much with that order.", "The remaining notes are on the crystal's structure and ground state.", "r²SCAN puts the magnetic metals Cr, Fe and Co too low in energy beside many of their compounds, so one that has been made can seem unstable, most of all where that element is among its competing phases.", "r²SCAN can give a metal moments that are too large, or that the real one lacks, and can choose the wrong order."], "caution": "The crystal's structure or ground state is in some doubt; see the notes after the results.", "structure": {"cell": {"a": 6.058}, "sites": [["Ti", "4a", 0, 0, 0], ["Fe", "4c", 0.25, 0.25, 0.25], ["Pd", "4d", 0.75, 0.75, 0.75], ["Ga", "4b", 0.5, 0.5, 0.5]], "relaxed_in": "r²SCAN", "starting_structure": "a calculated one from the Open Quantum Materials Database"}, "values": {"plasma_frequency_eV": 3.1, "rms_fermi_velocity_1e5_m_per_s": 3.52, "resistivity_times_mean_free_path_1e-16_ohm_m2": 18.7}, "ground_state": {"method": "r²SCAN", "program": "dft", "energy_above_hull_meV_per_atom": 54, "magnetic_order": "antiferromagnetic"}, "notes_on_the_results": {"notes": ["On their own k-mesh, these sums have 0.41 states per eV and atom at the Fermi level.", "The remaining notes are on the crystal's structure and ground state.", "In its magnetic order, a distortion strains the crystal by up to 0.3%, which is averaged out in the structure that is given."]}, "run_times": {"this_property": ["r²SCAN single point with band energies, 5 runs (8 atoms, 768 k-points, spin-polarised): from 22 s (bands at 75 k-points) to 1.7 min (bands at 320 k-points) on 16 vCPUs (Intel Xeon), summing to 4.3 min.", "BoltzTraP2, band interpolation and Boltzmann transport, 3 runs (8 atoms, 10 bands): from 5 s (75 irreducible k-points) to 6 s (180 irreducible k-points) on 4 vCPUs (Intel Xeon), summing to 16 s.", "Together these used 70 vCPU-minutes."]}}